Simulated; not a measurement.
{"formula": "ZrSnS3", "space_group": "Pnma", "property": "Bader charges", "method": {"name": "r²SCAN+rVV10, with Bader's analysis of the density", "program": "our DFT code", "known_error": "In our tests on over 100 crystals, our DFT code's and VASP's mean charges of an element differed by 0.01 e in the median, and by about 0.3 e at most, in perchlorates, where our DFT code's match a calculation with all the electrons."}, "notes": ["Sites are numbered by element in the order of the structure's list, and are given only where an element's atoms differ by 0.05 e or more.", "A Bader charge is not an oxidation state: in a salt it's usually smaller, and in an alloy it also counts how the atoms share the space.", "Our own script averages the atoms' charges, and gives any maximum of the density on a bond between two like atoms of a non-metal or metalloid to those atoms.", "The values leave out spin–orbit coupling.", "The remaining notes are on the crystal's structure and ground state.", "The gap in r²SCAN+rVV10 is typically 20 to 30% too narrow, by our tests."], "structure": {"cell": {"a": 9.302, "b": 3.728, "c": 13.83}, "sites": [["Zr", "4c", 0.1622, 0.25, 0.0484], ["Sn", "4c", 0.0445, 0.25, 0.6715], ["S", "4c", 0.0113, 0.25, 0.8921], ["S", "4c", 0.1702, 0.25, 0.4928], ["S", "4c", 0.2719, 0.25, 0.2167]], "relaxed_in": "r²SCAN+rVV10", "starting_structure": "a measured one from the Crystallography Open Database"}, "values": {"mean_charges_e": {"Zr": 2.19, "Sn": 1.1, "S": -1.09}, "charges_of_unlike_sites_e": {"S1": -1.17, "S2": -1.1, "S3": -1.01}, "mean_basin_volumes_Å3": {"Zr": 12.4, "Sn": 24.4, "S": 27.7}}, "ground_state": {"method": "r²SCAN+rVV10", "program": "our DFT code", "energy_above_hull_meV_per_atom": 0, "magnetic_order": "none"}, "run_times": {"this_property": ["Our DFT code, r²SCAN+rVV10 single point with Bader charges (20 atoms, 84 k-points): 17 s on 16 vCPUs (AMD EPYC)."]}}